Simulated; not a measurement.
{"formula": "Sc3Hf2N4", "space_group": "C2/m", "property": "plasma frequency and Fermi velocity", "method": {"name": "r²SCAN", "program": "The DFT code and BoltzTraP2 26.3.1", "known_error": "In our tests on 28 metals, its plasma frequencies missed the measured ones by 13% in the median and were mostly too high, most of all in the magnets Fe and FeSn, at 1.7 and 2.6 times the measured."}, "notes": ["BoltzTraP2 interpolated the bands from 1320 irreducible k-points. The sums over the Fermi surface are at 300 K, without spin–orbit coupling. The plasma frequency is Drude's, unscreened. All electrons are taken to have one mean free path λ, which isn't calculated. Correlations that make electrons heavier are left out."], "values": {"plasma_frequency_eV": 2.94, "rms_fermi_velocity_1e5_m_per_s": 3.63, "resistivity_times_mean_free_path_1e-16_ohm_m2": 22.7, "lowest_plasma_frequency_eV": 2.6, "highest_plasma_frequency_eV": 3.2, "resistivity_times_mean_free_path_along_best_axis_1e-16_ohm_m2": 18.5, "resistivity_times_mean_free_path_along_worst_axis_1e-16_ohm_m2": 30.6}, "structure": {"cell": {"a": 10.629, "b": 3.216, "c": 7.821, "beta": 120.38}, "sites": [["Sc", "2a", 0, 0, 0], ["Sc", "4i", 0.2045, 0, 0.8069], ["Hf", "4i", 0.3953, 0, 0.6099], ["N", "4i", 0.1993, 0, 0.3011], ["N", "4i", 0.4023, 0, 0.1045]], "relaxed_in": "r²SCAN", "starting_structure": "a calculated one from the Alexandria database"}, "ground_state": {"method": "r²SCAN", "program": "dft", "energy_above_hull_meV_per_atom": 76, "magnetic_order": "none"}, "notes_on_the_results": {"notes": ["The plasma frequency is 3.20 eV at 19° from a, 2.99 along b and 2.60 at 19° from the normal to the ab plane, with a root mean square of 2.94.", "The resistivity times λ is 18.5 × 10⁻¹⁶ Ω m² at 4° from a, 22.0 along b and 30.6 at 4° from the normal to the ab plane, with a harmonic mean of 22.7."]}, "run_times": {"this_property": ["r²SCAN single point with band energies, 5 runs (9 atoms, 400 k-points): from 8 s (bands at 448 k-points) to 24 s (bands at 1,320 k-points) on 16 vCPUs (AMD EPYC), summing to 68 s.", "BoltzTraP2, band interpolation and Boltzmann transport, 3 runs (9 atoms, 4 bands): from 3 s (198 irreducible k-points) to 8 s (1,320 irreducible k-points) on 4 vCPUs (Intel Xeon), summing to 15 s.", "Together these used 19 vCPU-minutes."]}}